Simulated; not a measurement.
{"material": "amorphous La₂O₃", "defect": "Yb in place of La", "method": "These results are calculated by density functional theory, in the hybrid HSE06 unless a key names another functional. The film is modelled by 6 periodic cells, with no surface, which were chosen from 9 for a low energy and a wide gap. First the learned potential PET-MAD-S 1.6 quenched them from the melt at about 400 K/ps, with springs to keep hot anions from pairing. r²SCAN then aged each by keeping whichever of over 100 local disturbances lowered it, and r²SCAN+rVV10 relaxed it to zero stress. Plain r²SCAN then relaxed its atoms once more. Each site is a random La atom of a cell. The film only relaxes about the defect, and isn't melted or annealed with it, so an impurity that was there during growth may be bonded otherwise. Our plane-wave PAW DFT code relaxed each charge at fixed volume and spin, first in r²SCAN (500 eV) from distorted starts and from the neighbouring charges' structures, and then in HSE06 (450 eV) from the best of those, at Γ. Spin–orbit coupling and zero-point motion are left out. Charged cells have Kumagai and Oba's correction, and vertical levels that of Gake et al., both in our own code, with the film's dielectric constants from perturbation theory in r²SCAN, at Γ in one to three of its cells.", "known_error": "In our tests, mostly on vacancies, H and main-group guests in oxides and nitrides, a site's thermodynamic level in HSE06 moved by 0.05 eV in VASP at the same structures (root mean square), by 0.2 in a cell four times as large, and by 0.2 with 60% more starts, which moved a mean of six sites by 0.1. Most hardly moved, and a few by 1 eV or more. Those starts moved HSE06's vertical levels by 0.4 eV, and formation energies in both HSE06 and r²SCAN by 0.2, apart from two sites in Si₃N₄. Where we compared them, HSE06's gaps of such cells lay from about 1.5 eV under measured ones (SiO₂ and AlN) to about 1 over (Nb₂O₅), so whether a level near an edge is in a real film's gap isn't settled.", "check_against_measurements": "In HSE06, eleven vertical levels in amorphous oxides were 0.9 eV from measured absorption, photoemission and detrapping energies (root mean square), which misses our bar of 0.6, though an absorption also has the attraction that these leave out. The error in a change was 1.2 eV, against 2.1 for predicting none. HSE06's thermodynamic levels in two silicate glasses failed against redox potentials in melts: under 80% of pairs were in order, and changes were worse than predicting none. A melt compensates each charge and these cells don't, and the errors follow the defect's charge, by about 1 eV for each unit.", "warnings": ["Where a relaxed state has an unpaired hole on the film's anions, its spin was only tried parallel to the 4f shell's."], "definitions": "A level is the Fermi level at which two relaxed charges are equal in energy, whatever barrier lies between them. A vertical level keeps the atoms of its first charge, and has no attraction between electron and hole. Each method's edges are its own highest filled and lowest empty levels of the same cell with nothing added. They can be tail states, and they and the film's own traps can lie on the miscoordinated atoms that a fast quench leaves. U is the level at which a charge gains an electron less that at which it loses one. It is given only at sites where every carrier is on or beside the defect, and the spin on the Yb changes in both steps with no bond between anions made or broken, so its mean needn't be the difference of the mean levels. A carrier counts as spread if under about half of it lies in a sphere of 15 atoms' volume. So small a cell can't hold a shallow, hydrogen-like state. A state with no unpaired electron is spin-restricted. Each method has its own state of each charge, which is the lowest that it found, except that one with a spread carrier has to be 0.7 eV lower to count, and one with a carrier trapped elsewhere 0.5 eV. Charges that weren't tried can be lower, as the film itself can trap further carriers. A bond is any contact within 0.45 Å of the covalent radii's sum that no third atom bridges at over 80°. Formation energies have the Fermi level at the method's own valence edge, and exchange atoms with fcc Yb and double hcp La. They leave out what the glass itself gained, where undoing the defect shows a gain. If the Yb held all the change, its formal valence would be the charge plus 3. An atom's spin or share is that in its Voronoi cell.", "charges_tried": ["+1", "0", "−1"], "site": "4 of 6", "place_angstrom": [1.58, 0.22, 9.69], "bonds_of_the_La_that_was_there_in_r2scan": "O at 2.28, O at 2.37, O at 2.45, O at 2.46, O at 2.51, O at 2.85 Å", "the_host_cells_atoms_by_number_of_bonds_in_r2scan": {"La": {"5": 1, "6": 29, "7": 12}, "O": {"3": 2, "4": 48, "5": 13}}, "structure_before_relaxing_made_from_the_r2scan_host": {"lattice_angstrom": [[11.757, 0.444, 0.135], [0.454, 12.668, -0.64], [0.139, -0.635, 12.331]], "positions_angstrom": {"La1": [8.71, 5.43, 1.19], "La2": [9.55, 11.95, 7.87], "La3": [7.86, 2.36, 2.75], "La4": [1.95, 3.36, 6.98], "La5": [11.93, 8.4, 2.04], "La6": [4.25, 1.99, 0.21], "La7": [7.84, 1.66, 11.31], "La8": [10.74, 0.7, 5.07], "La9": [5.92, 7.7, 11.26], "La10": [7.96, 8.59, 8.49], "La11": [5.89, 8.88, 5.01], "La12": [4.77, 3.44, 4.09], "La13": [8.48, 4.96, 9.33], "La14": [11.64, 6.86, 7.69], "La15": [9.58, 9.23, 5.08], "La16": [0.75, 4.05, 10.49], "La17": [1.77, 1.39, 3.23], "La18": [6.97, 2.6, 7.31], "La19": [8.02, 5.66, 5.15], "La20": [7.64, 12.29, 4.85], "La21": [10.27, 7.35, 11.23], "La22": [2.16, 4.77, 1.53], "La23": [5.25, -0.96, 9.1], "La24": [11.74, 10.65, 10.45], "La25": [5.3, 6.48, 2.18], "La26": [1.14, 10.42, 6.13], "La27": [3.4, 10.69, 11.77], "La28": [4.45, 4.34, 10.56], "La29": [5.99, 12.09, 1.92], "La30": [3.02, 10.23, 2.89], "La31": [3.41, 8.79, 8.27], "La32": [8.03, 10.83, 11.3], "La33": [2.44, 7.03, 4.78], "La34": [10.4, 11.67, 1.53], "La35": [8.1, 8.89, 1.88], "La36": [10.56, 2.59, 7.92], "La37": [-0.41, 4.47, 4.18], "La38": [3.42, 0.09, 6.18], "La39": [2.16, 7.85, -0.99], "La40": [11.33, 1.46, 12.9], "La41": [5.42, 6.02, 7.64], "O42": [1.22, 5.28, 5.9], "O43": [2.26, 9.37, 10.19], "O44": [12.27, 3.6, 2.28], "O45": [11.42, 0.79, 2.72], "O46": [8.13, 8.54, 11.21], "O47": [9.83, 7.42, 1.35], "O48": [8.14, 11.16, 1.25], "O49": [3.04, 2.19, 5.17], "O50": [7.15, 7.37, 3.6], "O51": [9.23, 4.46, 3.45], "O52": [9.61, 6.99, 8.87], "O53": [2.68, 3.68, -0.59], "O54": [0.21, 11.49, 8.22], "O55": [11.57, 2.82, 5.55], "O56": [4.14, 5.89, 12.44], "O57": [7.67, 10.12, 3.98], "O58": [8.8, 4.18, 7.06], "O59": [11.78, 2.26, 10.63], "O60": [3.45, 11.12, 7.32], "O61": [9.78, 4.99, 11.3], "O62": [6.14, 4.03, 8.84], "O63": [3.19, -0.22, 2.12], "O64": [0.87, 6.11, 3.08], "O65": [4.05, 6.95, 9.64], "O66": [11.14, 9.86, 0.01], "O67": [1.39, 9.01, 4.0], "O68": [4.2, 7.62, 6.37], "O69": [7.09, 7.39, 6.56], "O70": [13.69, 14.31, 7.12], "O71": [5.5, 10.52, 0.1], "O72": [5.76, 9.51, 9.17], "O73": [6.49, 4.34, 2.66], "O74": [6.12, 1.35, 4.09], "O75": [7.22, -0.28, 10.12], "O76": [0.99, 5.61, 12.44], "O77": [6.4, 1.03, 0.96], "O78": [5.87, 2.76, 11.55], "O79": [8.88, 1.02, 6.71], "O80": [3.78, -0.25, 10.81], "O81": [12.29, 7.08, 9.96], "O82": [5.61, 0.5, 7.2], "O83": [6.84, 6.63, 9.42], "O84": [1.34, 8.31, 6.98], "O85": [6.98, 7.05, 0.62], "O86": [3.42, 2.74, 2.22], "O87": [8.81, 0.43, 3.86], "O88": [9.71, -0.54, 12.38], "O89": [10.12, 6.95, 5.48], "O90": [10.69, 11.2, 5.74], "O91": [6.01, 4.39, 5.95], "O92": [0.95, -0.69, 11.87], "O93": [3.63, 5.39, 3.43], "O94": [8.66, 2.35, 9.26], "O95": [4.29, 8.31, 3.43], "O96": [7.96, 10.53, 6.83], "O97": [9.0, 3.03, 0.78], "O98": [5.02, 11.23, 4.12], "O99": [2.27, 9.46, 0.83], "O100": [10.22, 9.7, 2.94], "O101": [9.67, 10.15, 9.38], "O102": [11.62, 4.51, 8.41], "O103": [2.73, 4.11, 9.02], "O104": [1.92, 11.98, 4.32], "Yb105": [1.58, 0.22, 9.69]}}, "gap_in_hse06_ev": 4.81, "gap_in_r2scan_ev": 3.78, "levels": [{"charges": "+1/0", "above_valence_edge_in_hse06_ev": 0.37, "below_conduction_edge_in_hse06_ev": 4.44, "above_valence_edge_in_r2scan_ev": 0.03, "notes_on_hse06": ["Here the spin changes on the atoms beside the Yb, and hardly on the Yb itself."]}, {"charges": "0/−1", "above_valence_edge_in_hse06_ev": 4.21, "below_conduction_edge_in_hse06_ev": 0.6, "above_valence_edge_in_r2scan_ev": 2.86}], "vertical_levels": [{"from_charge": "+1", "to_charge": "0", "above_valence_edge_in_hse06_ev": 1.54, "below_conduction_edge_in_hse06_ev": 3.27}, {"from_charge": "0", "to_charge": "−1", "above_valence_edge_in_hse06_ev": 5.32, "below_conduction_edge_in_hse06_ev": -0.51, "notes_on_hse06": ["Here it lies within the conduction band."]}, {"from_charge": "−1", "to_charge": "0", "above_valence_edge_in_hse06_ev": 2.93, "below_conduction_edge_in_hse06_ev": 1.88}], "states_in_hse06": [{"charge": "+1", "unpaired_electrons": 2, "carriers": "on or beside the defect", "lowest_of_the_charges_tried_at_fermi_levels": "below 0.37 eV", "formation_energy_in_r2scan_ev": 0.78, "correction_included_in_hse06_ev": 0.04, "bonds_of_the_added_Yb": "O at 2.11, O at 2.17, O at 2.20, O at 2.26, O at 2.27 Å", "atoms_with_most_spin": [{"atom": "Yb105", "spin": 0.98}, {"atom": "O70", "spin": 0.84, "from_the_added_atom_angstrom": 2.3, "bonds": "Yb at 2.26, La at 2.47, La at 2.79 Å"}], "other_minima": [{"uncorrected_energy_over_this_in_hse06_ev": -0.25, "unpaired_electrons": 2, "carriers": "some trapped elsewhere in the film"}], "unpaired_electrons_tried_in_either_method": [2], "starts": {"HSE06": 3, "r²SCAN": 9}, "largest_force_ev_per_angstrom": 0.022, "relaxed_positions_of_atoms_that_moved_over_0.15_angstrom": {"La15": [9.74, 9.27, 5.14], "La36": [10.39, 2.7, 7.83], "La38": [3.61, 0.03, 6.08], "O54": [0.4, 11.66, 8.28], "O56": [4.26, 6.02, 12.35], "O57": [7.78, 10.02, 4.1], "O59": [11.94, 2.26, 10.83], "O60": [3.66, 10.95, 7.05], "O70": [13.95, 14.18, 7.38], "O71": [5.48, 10.67, -0.1], "O80": [3.52, -0.15, 10.72], "O90": [10.83, 11.29, 5.75], "O96": [8.23, 10.48, 6.8], "O98": [5.14, 11.22, 4.0], "Yb105": [1.41, 0.26, 9.96]}}, {"charge": "0", "unpaired_electrons": 1, "carriers": "on or beside the defect", "lowest_of_the_charges_tried_at_fermi_levels": "above 0.37 eV and below 4.21 eV", "formation_energy_in_r2scan_ev": 0.81, "bonds_of_the_added_Yb": "O at 2.14, O at 2.15, O at 2.23, O at 2.29, O at 2.33 Å", "atoms_with_most_spin": [{"atom": "Yb105", "spin": 0.98}], "unpaired_electrons_tried_in_either_method": [1], "starts": {"HSE06": 1, "r²SCAN": 8}, "largest_force_ev_per_angstrom": 0.044, "relaxed_positions_of_atoms_that_moved_over_0.15_angstrom": {"La36": [10.4, 2.68, 7.84], "O54": [0.34, 11.59, 8.25], "O56": [4.24, 5.99, 12.39], "O57": [7.75, 10.03, 4.08], "O59": [11.92, 2.24, 10.7], "O60": [3.66, 10.85, 7.05], "O70": [14.21, 14.2, 7.37], "O71": [5.47, 10.64, -0.09], "O80": [3.53, -0.18, 10.69], "O96": [8.2, 10.46, 6.79], "O98": [5.12, 11.25, 3.99], "Yb105": [1.43, 0.27, 9.77]}}, {"charge": "−1", "unpaired_electrons": 0, "carriers": "on or beside the defect", "lowest_of_the_charges_tried_at_fermi_levels": "above 4.21 eV", "formation_energy_in_r2scan_ev": 3.67, "correction_included_in_hse06_ev": 0.1, "bonds_of_the_added_Yb": "O at 2.25, O at 2.29, O at 2.43, O at 2.45, O at 2.50 Å", "unpaired_electrons_tried_in_either_method": [0], "starts": {"HSE06": 1, "r²SCAN": 10}, "largest_force_ev_per_angstrom": 0.046, "relaxed_positions_of_atoms_that_moved_over_0.15_angstrom": {"La36": [10.43, 2.66, 7.87], "O56": [4.24, 6.0, 12.39], "O59": [11.82, 2.33, 10.79], "O60": [3.7, 10.82, 7.04], "O70": [14.22, 14.2, 7.23], "O96": [8.21, 10.4, 6.78], "O98": [5.13, 11.23, 3.98], "Yb105": [1.47, 0.3, 9.78]}}]}